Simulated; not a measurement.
{"formula": "GaAl7N8", "space_group": "Cm", "property": "barrier to an ion's migration", "of": {"ion": "Al", "charge": 3, "mechanism": "vacancy", "path": "the easiest"}, "method": {"name": "HSE06 in a supercell, on paths from nudged elastic bands in the learned potential PET-MAD", "program": "The DFT code, with UPET 0.3.1 and ASE 3.30 for the paths", "known_error": "In our tests on 21 barriers of charged defects in insulators, nearly all of them vacancies, HSE06 missed the measured one by 0.16 eV on average and was too low in 17, where r²SCAN missed by 0.13 eV; none of those had a charge of over 2, for which supercells err more."}, "notes": ["The barrier is the least energy, above the lowest form of one isolated vacancy, at which the hops that were found join into an endless path. The energy to make the vacancy, its binding to other defects, and zero-point motion are left out.", "The potential's own values and the size corrections come from structures that the learned potential PET-MAD relaxed and DFT didn't. The potential was trained on r²SCAN, and has no notion of charge.", "Each energy has its own size correction, for the strain between the defect and its periodic copies, which the potential finds in a cell of 320 atoms. By a sum over point charges, the charge's interaction with its copies makes the barrier too high by about 1.5 eV divided by the static permittivity, which wasn't calculated.", "HSE06 samples the supercell's whole zone with one special k-point.", "An element's sites are numbered in the order in which the structure lists them.", "Fixed settings of the search for hops, unless a run says otherwise: BFGS relaxes the defect's forms to 0.015 eV/Å or for 150 steps, whichever comes first. A band starts with 5 to 9 images between its ends, and has springs of 1 eV/Å² and the improved tangent. FIRE moves it to 0.3 eV/Å or for 25 steps, and then, with its top image climbing and looser limits for the others, to 0.04 eV/Å or for 80 steps. A band that passes a resting place is split there. A top image that hasn't settled is then moved on its own, by BFGS. A hop is given up if its ends relax to other places, if over 0.12 eV/Å is left on its top image, or if an atom jumps over 2.2 Å between images. In a larger cell BFGS relaxes each form and saddle to 0.01 eV/Å or for 110 steps, with a saddle kept from moving along its band. Any band still running 120 minutes into the search is stopped, and so is any relaxation at 180 minutes.", "Fixed settings of DFT's correction of a hop: it takes up to 10 quasi-Newton steps, which start from the potential's force constants and move no atom over 0.2 Å. They end once the next is predicted to change the energy by under 0.02 eV, or 0.06 after the last that is allowed, and that change is added. A saddle whose first forces reach 0.15 eV/Å (rms) is also tested by a step off it, if any step is left. HSE06 takes its own such steps after the semilocal functional's, from that one's geometry and force constants wherever it has settled the cell.", "The remaining notes are on the crystal's structure and ground state.", "The gap in r²SCAN is typically 20 to 30% too narrow, by our tests."], "caution": "Some of these results are doubtful; see the notes after them.", "structure": {"cell": {"a": 10.018, "b": 6.231, "c": 7.364, "beta": 132.88}, "sites": [["Ga", "2a", 0, 0, 0], ["Al", "2a", 0.0854, 0, 0.6667], ["Al", "2a", 0.5012, 0, 0.0005], ["Al", "2a", 0.5827, 0, 0.666], ["Al", "4b", 0.2511, 0.2502, 0.5007], ["Al", "4b", 0.3348, 0.2494, 0.1681], ["N", "2a", 0.3109, 0, 0.0007], ["N", "2a", 0.3929, 0, 0.6667], ["N", "2a", 0.8053, 0, 1], ["N", "2a", 0.8928, 0, 0.6602], ["N", "4b", 0.0613, 0.2506, 0.5007], ["N", "4b", 0.1471, 0.2547, 0.1709]], "relaxed_in": "r²SCAN", "starting_structure": "an ordered model of a disordered alloy, made by putting other elements into a structure from the Materials Project or the Crystallography Open Database and relaxing it with the learned potential PET-OMat"}, "values": {"barrier_eV": 2.13, "path_crosses_the_crystal": "along b", "hops_calculated_in_DFT": [{"between": "Al5 and Al1", "length_Å": 3.11, "direction": "along ⟨112⟩", "saddle_above_the_lowest_form_eV": 1.95}, {"between": "Al2 and Al4", "length_Å": 3.12, "direction": "along ⟨112⟩", "saddle_above_the_lowest_form_eV": 2.08}, {"between": "Al5 and Al5", "length_Å": 3.12, "direction": "along b", "saddle_above_the_lowest_form_eV": 2.1}, {"between": "Al4 and Al4", "length_Å": 3.11, "direction": "along b", "saddle_above_the_lowest_form_eV": 2.12}, {"between": "Al3 and Al1", "length_Å": 3.12, "direction": "along b", "saddle_above_the_lowest_form_eV": 2.13}, {"between": "Al5 and Al1", "length_Å": 3.12, "direction": "along ⟨112⟩", "saddle_above_the_lowest_form_eV": 2.17}, {"between": "Al3 and Al5", "length_Å": 3.13, "direction": "along ⟨112⟩", "saddle_above_the_lowest_form_eV": 2.21}, {"between": "Al3 and Al5", "length_Å": 3.1, "direction": "along ⟨112⟩", "saddle_above_the_lowest_form_eV": 2.26}, {"between": "Al5 and Al5", "length_Å": 3.11, "direction": "along b", "saddle_above_the_lowest_form_eV": 2.38}, {"between": "Al2 and Al4", "length_Å": 3.12, "direction": "along ⟨112⟩", "saddle_above_the_lowest_form_eV": 2.49}, {"between": "Al4 and Al4", "length_Å": 3.12, "direction": "along b", "saddle_above_the_lowest_form_eV": 2.55}], "energy_above_the_lowest_form_eV": {"Al3": 0.0, "Al5": 0.12, "Al1": 0.14, "Al2": 0.2, "Al4": 0.22}, "neighbours_of_the_moving_ion": {"at_the_limiting_saddle": "1 N at 1.76 Å, 4 more N at 2.18 to 2.26 Å and 2 Al at 2.54 to 2.66 Å", "nearest_other_atom_there": "N at 2.86 Å", "nearest_N_there_had_they_not_moved": "1.58 Å", "nearest_N_when_it_is_on_its_lattice_site": "4 at 1.90 Å"}, "size_correction_in_the_barrier_eV": -0.12, "by_the_learned_potential_alone": {"barrier_eV": 2.14, "energies_along_the_limiting_hop_without_size_correction_eV": [0.0, 1.1, 2.03, 2.26, 2.04, 1.11, 0.04], "limiting_hop_bows_by_Å": 0.6}}, "ground_state": {"method": "r²SCAN", "program": "dft", "energy_above_hull_meV_per_atom": 3, "magnetic_order": "none"}, "notes_on_the_results": {"notes": ["The supercell has 64 atoms and repeats every 9.6 Å, with the crystal's lattice held. The vacancy is made by removing Al³⁺, against a uniform background charge, so no polaron goes with it. A real vacancy may take a lower charge than that. The lattice is r²SCAN's, and HSE06's own could give another barrier. The potential has no notion of charge, so its own energies may be those of another charge.", "As the potential relaxes it, without DFT, the vacancy is lowest at Al3. It is 0.05 eV higher at Al5, 0.08 eV higher at Al1, 0.09 eV higher at Al2 and 0.10 eV higher at Al4.", "For comparison, r²SCAN by the DFT code puts the limiting saddle 2.12 eV above the same form of the vacancy, with the same correction for the cell's size, where HSE06 has 2.13.", "On the vacancy and the saddle as r²SCAN had relaxed them, HSE06 found forces of 0.05 and 0.12 eV/Å (rms), so small that the gain from relaxing was only estimated.", "HSE06's barrier was sought only for the easiest path. In the semilocal functional, the easiest path takes 2.12 eV, and joining hops into one network in all three directions takes 2.48 eV, by a calculation that rests partly on structures which only the potential relaxed.", "In the supercell the potential has 2.26 eV for the saddle that limits its own easiest path, and on the same structures, with no atom moved, a second potential, PET-OMat, has 2.08 eV.", "The search follows a limited number of forms and hops, and can miss a lower path. Of 31 candidate hops, 21 were followed to a saddle."]}, "run_times": {"this_property": ["HSE06 single point, 19 runs: from 10 s (16 atoms, 3×3×3 k-mesh) to 29 s (63 atoms, 1 k-point, charged cell) on 16 vCPUs, summing to 5.9 min.", "r²SCAN single point, 66 runs: from 7 s (16 atoms, 3×3×3 k-mesh) to 18 s (63 atoms, 1 k-point, charged cell) on 4 vCPUs, summing to 13 min.", "The learned potential PET-MAD, relaxations and nudged elastic bands for a vacancy's hops (63 atoms, at least 21 paths, minima and saddles relaxed again with 319 atoms): 22 min on 16 vCPUs (AMD EPYC).", "The learned potential PET-MAD, finite-difference Hessian to precondition DFT's steps, 16 runs (63 atoms): 33 to 55 s each on 4 vCPUs, summing to 11 min.", "Together these used 8.9 vCPU-hours."]}}